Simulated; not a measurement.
{"formula": "Sc2Te3", "space_group": "Fddd", "property": "point defect", "of": {"defect": "Zr on Sc's site", "site": ["Sc", "16g", 0.125, 0.125, 0.0428]}, "method": {"name": "HSE06 supercell at one k-point, with the atoms relaxed from where r²SCAN+rVV10 left them after a search in PBEsol, and corrected for its size, with r²SCAN+rVV10's changes of energy in a larger supercell of 120 atoms", "program": "VASP 6.6.1, with our DFT code for the band gap and the permittivities, and pydefect 0.10.1 for the correction", "known_error": "Twenty donors' levels were 0.13 eV from measured ones on average, but the eight deeper than 0.1 eV were 0.3 off and the worst 1.2; those tests had no larger supercell and no relaxation in the hybrid."}, "notes": ["Only the nearest neighbours are listed, so longer bonds may be left out. An element's sites are numbered in the order in which the structure lists them.", "A shallow level's depth isn't the hybrid's own, since the model takes its mass and permittivity from the study in r²SCAN.", "The remaining notes are on the crystal's structure and ground state.", "With spin–orbit coupling a gap in r²SCAN+rVV10 is usually too narrow, so it needn't be nearer the real one than the gap without."], "caution": "Some of these results are doubtful; see the notes after them.", "structure": {"origin_choice": 2, "cell": {"a": 8.255, "b": 11.661, "c": 24.681}, "sites": [["Sc", "16g", 0.125, 0.125, 0.0428], ["Sc", "16g", 0.125, 0.125, 0.3746], ["Te", "16e", 0.378, 0.125, 0.125], ["Te", "32h", 0.1247, 0.3749, 0.5419]], "relaxed_in": "r²SCAN+rVV10", "starting_structure": "a measured one from the Crystallography Open Database"}, "values": {"host_band_gap_eV": 0.61, "stable_charges": [1, 0], "transition_levels": [{"charges": "+1/0", "above_valence_band_eV": 0.61, "below_conduction_band_eV": 0.0, "kind": "shallow donor"}]}, "ground_state": {"method": "r²SCAN+rVV10", "program": "our DFT code", "energy_above_hull_meV_per_atom": 0, "magnetic_order": "none"}, "notes_on_the_results": {"notes": ["Charges from +1 to −1 were calculated, in a supercell of 60 atoms whose images lie 11.7 Å apart. There, at one mean-value k-point, away from Γ, VASP relaxed 27 defect structures with PBEsol, and then, with r²SCAN+rVV10, the best at each charge that the defect held. A relaxation stops, often at its first step in the second functional, once it is predicted to gain under 4 meV more in the first or 8 meV in the second, and that gain is counted. One that runs out of steps may have up to 50 meV left. The size correction (after Kumagai and Oba) uses a static permittivity of 22 to 23 by axis, from our DFT code's perturbation theory with r²SCAN. That functional gives this crystal a direct gap of only 0.26 eV, so the permittivity is a rough one, from a coarse k-mesh that avoids the points of high symmetry. Each of two sites of Sc had its own search through the charges. The numbers here are for the site Sc1, on which the defect costs least in r²SCAN+rVV10, to within 0.05 eV, at a charge of +1.", "VASP then relaxed the perfect cell and three of the defect's structures in HSE06, on the same lattice but without dispersion forces. The perfect cell's atoms moved by up to 0.02 Å, which gained 0.02 eV, and the defect's structures were given the same moves beforehand. The valence-band top is the perfect cell's highest level, moved by r²SCAN's step from its k-point to the true top. The gap of 0.61 eV is HSE06's by our DFT code on r²SCAN's structure, plus the 0.01 eV by which relaxing widened it at the cell's k-point. Spin–orbit coupling is left out, and may narrow that gap by up to a few tenths of an eV.", "With r²SCAN+rVV10, VASP also relaxed the states that are stable or nearly so in a larger supercell, of 120 atoms whose images lie 16.0 Å apart, and corrected them likewise. That changed their energies by 0.00 eV at +1 and +0.03 eV at 0. HSE06 wasn't run in that cell, and its energies at those charges are given the same changes.", "As the Fermi level rises through the gap, the defect's charge goes from +1 to 0. (+1/0) is shallow: no deeper state of its electron was found, and a hydrogen-like model with a calculated band mass of 0.36 free-electron masses binds it by under 0.01 eV. No negative state was found to be stable in the gap (though the crossing (+1/−1) lies only 0.17 eV inside the conduction band).", "Counting from the valence-band top, the study from r²SCAN+rVV10's energies, in HSE06's gap of 0.60 eV on r²SCAN's structure, has (+1/0) shallow, under 0.01 eV from the conduction-band bottom by a hydrogen-like model.", "At a charge of +1, it has 6 Te at 2.90 Å, where Sc had 6 Te at 2.90 to 2.94 Å.", "The defect's own relaxation in HSE06 gained 0.00 eV at +1, 0.02 eV at 0 and 0.01 eV at −1.", "Where Zr has a partly filled d or f shell, its levels are less sure, since its starting structures and spins come from semilocal functionals, and a hybrid too can misplace such a shell. At a charge of −1 the extra electrons spread widely from each of the search's usual starting structures that settled in PBEsol, whose conduction band lies too low. So four distorted starting structures were relaxed again at a k-point where that band lies 0.18 eV higher. None gave a settled structure with those electrons localised in the gap. A DX centre isn't ruled out.", "The levels on the other site are only for information, and are from r²SCAN+rVV10's energies in the first supercell, counted from HSE06's valence-band top. On Sc2 it costs 0.05 eV more in mid-gap, and has (+1/0) shallow, under 0.01 eV from the conduction-band bottom by a hydrogen-like model.", "Another form of this crystal is 1 meV per atom lower, so this one may be unstable to a distortion that this supercell can't hold.", "The remaining notes are on the crystal's structure and ground state.", "In r²SCAN+rVV10, a gap as narrow as this crystal's is often half the real one, or less."]}, "run_times": {"this_property": ["Our DFT code, r²SCAN single point (20 atoms, 25 k-points): 12 s on 4 vCPUs (AMD EPYC).", "Our DFT code, r²SCAN single point (20 atoms, 96 k-points): 12 s on 16 vCPUs (AMD EPYC).", "Our DFT code, r²SCAN single point with band energies, 2 runs (20 atoms, 48 k-points): 14 s (bands at 18 k-points) and 26 s (bands at 63 k-points) on 16 vCPUs (AMD EPYC).", "Our DFT code, HSE06 single point with band energies, 2 runs (20 atoms, 32 k-points): 2.6 min (bands at 4 k-points) and 3.7 min (bands at 1 k-point) on 32 vCPUs (AMD EPYC).", "Our DFT code, r²SCAN single point with band energies (20 atoms, 32 k-points, bands at 4 k-points): 3 s on one H100 GPU.", "Our DFT code, r²SCAN DFPT permittivity and Born charges with their ground state (20 atoms, 15 k-points): 76 s on one H100 GPU.", "Our DFT code, r²SCAN DFPT Γ-point phonons with their ground state (20 atoms, 15 k-points): 39 min on 16 vCPUs (AMD EPYC).", "pydefect, finite-size charge corrections, 30 runs: 2 to 3 s each on 4 vCPUs (AMD EPYC), summing to 65 s.", "Its runs, timed or not, include those on the perfect crystal, and the semilocal search for the defect's structures."]}}